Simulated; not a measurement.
{"formula": "TiF", "space_group": "R-3m", "property": "Bader charges", "method": {"name": "r²SCAN+U+rVV10 (U = 1.4 eV on Ti), with Bader's analysis of the density", "program": "our DFT code", "known_error": "In our tests on over 100 crystals, our DFT code's and VASP's mean charges of an element differed by 0.01 e in the median, and by about 0.3 e at most, in perchlorates, where our DFT code's match a calculation with all the electrons."}, "notes": ["A Bader charge is not an oxidation state: in a salt it's usually smaller, and in an alloy it also counts how the atoms share the space.", "Our own script averages the atoms' charges, and gives any maximum of the density on a bond between two like atoms of a non-metal or metalloid to those atoms.", "Electrons between the atoms, as in an electride, count as an atom's unless the density has a maximum there.", "The remaining notes are on the crystal's structure and ground state.", "r²SCAN+U+rVV10 can choose the wrong magnetic order, or give one to a crystal that really has none.", "A U can give moments to a compound with one d electron that really has none, as it does the metal SrVO₃, and VO₂, whose ions really pair."], "caution": "The crystal's structure or ground state is in some doubt; see the notes after the results.", "structure": {"cell": {"a": 2.978, "c": 20.942}, "sites": [["Ti", "6c", 0, 0, 0.2207], ["F", "6c", 0, 0, 0.3878]], "relaxed_in": "r²SCAN+U+rVV10 (U = 1.4 eV on Ti)", "starting_structure": "a calculated one from the Alexandria database"}, "values": {"mean_charges_e": {"Ti": 0.8, "F": -0.8}, "mean_basin_volumes_Å3": {"Ti": 13.7, "F": 13.1}}, "ground_state": {"method": "r²SCAN+U+rVV10", "program": "our DFT code", "energy_above_hull_meV_per_atom": 289, "magnetic_order": "antiferromagnetic"}, "notes_on_the_results": {"notes": ["The remaining notes are on the crystal's structure and ground state.", "The lowest calculated mixture of competing phases rests on the fitted energy of Ti, with which that metal's compounds are usually off by 0.1 eV for each of its atoms, and seldom by over 0.3. Alloys and other metal-rich compounds of Ti are left out in r²SCAN+U+rVV10, and one of them might lower the mixture.", "The crystal comes out as a metal with its U, which suits insulators: a U favours moments, and an order of charges or orbitals that would open a gap can be missed."]}, "run_times": {"this_property": ["Our DFT code, r²SCAN+U+rVV10 single point with Bader charges (4 atoms, 5,400 k-points, spin-polarised): 42 s on 16 vCPUs (AMD EPYC)."]}}